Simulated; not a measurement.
{"series": "Guests in place of Mo at the coincidence interface of tetragonal MoSi2(110) with bcc Ta(110)", "what_changes": "the guest", "about": "These values are gathered from the members' own records, and the series may have further members that aren't given here. A pair of members is compared in the methods that have both. The methods disagree on it if two put it in opposite orders, each by more than any stated margin, and it's otherwise too close to tell if one is within that margin. Signs are counted likewise. A percentage is null where the mean size is within the margin. Agreement between methods doesn't show that they're right.", "quantities": [{"quantity": "segregation energy, in eV: the guest's lowest form at the interface less its lowest in the bulk, so negative where it's bound", "methods_and_checks": ["r²SCAN relaxations, from a learned potential's search, with the other methods as single points on those structures, scaled to their own lattices. They're at 0 K, with one guest in a small periodic cell. A guest is kept to its named sort of site, in the bulk too, though it may prefer another. In our tests on 6 cases at interfaces, twice the area moved the lowest segregation energy by 0.04 eV on average (8% of the mean size, and at most 0.11 eV), and the change in the work of separation by 0.07 eV on average (8% of the mean size, and at most 0.18 eV). Harder searches on other potentials found a form over 0.05 eV lower, in the bulk or at the interface, in none of 20 random cases, and on the faces in 4 of 20. None of those tests had a compound wire or SiO2. The perfect crystal's energy, from which a segregation energy counts, is corrected to a cell of 432 sites, by a method's own change there, or else by that of r²SCAN (or RPBE, for RPBE+D4). In MoSi2 and WSi2 a defect's energy can converge slowly with the cell's size. So a weak binding's sign may differ at a lower coverage. Too few measurements could be compared to pass or fail our segregation energies at interfaces. Against the only one, a loosely measured enthalpy at Al's interface with Al₂O₃, r²SCAN bound the guest too weakly, by 57% of the measured size."], "members": [{"member": "Al in place of Mo", "r²SCAN": -1.94, "PBEsol": -1.79, "RPBE": -1.74}, {"member": "Si in place of Mo", "r²SCAN": -3.04, "PBEsol": -2.81, "RPBE": -2.75}, {"member": "S in place of Mo", "r²SCAN": -3.04, "PBEsol": -2.81, "RPBE": -2.66}, {"member": "Cl in place of Mo", "note": "A form at the interface that relaxed about 2.1 eV lower isn't counted, since in it the materials mixed.", "r²SCAN": -2.88, "PBEsol": -2.76, "RPBE": -2.59}, {"member": "Ti in place of Mo", "r²SCAN": -0.36, "PBEsol": -0.28, "RPBE": -0.27}, {"member": "Cu in place of Mo", "r²SCAN": -1.73, "PBEsol": -1.55, "RPBE": -1.49}], "agreement": {"margin": 0.05, "all methods": {"on_each_member's_sign": {"agree": 6, "disagree": 0}, "on_each_pair's_order": {"agree": 12, "disagree": 0, "too_close_to_tell": 3}}, "PBEsol against r²SCAN": {"on_each_member's_sign": {"agree": 6, "disagree": 0}, "on_each_pair's_order": {"agree": 12, "disagree": 0, "too_close_to_tell": 3}, "mean_difference": 0.165, "mean_absolute_difference_as_percent_of_the_mean_size": 7.6, "mean_absolute_difference_in_changes_between_members_as_percent_of_their_mean_size": 6.1}, "RPBE against r²SCAN": {"on_each_member's_sign": {"agree": 6, "disagree": 0}, "on_each_pair's_order": {"agree": 14, "disagree": 0, "too_close_to_tell": 1}, "mean_difference": 0.248, "mean_absolute_difference_as_percent_of_the_mean_size": 11.5, "mean_absolute_difference_in_changes_between_members_as_percent_of_their_mean_size": 9.7}}}, {"quantity": "change in the ideal work of separation, in eV for each guest, when the interface is parted into two free faces, with the guest on the face of the wire", "methods_and_checks": ["r²SCAN relaxations, from a learned potential's search, with the other methods as single points on those structures, scaled to their own lattices. They're at 0 K, with one guest in a small periodic cell. A guest is kept to its named sort of site, in the bulk too, though it may prefer another. In our tests on 6 cases at interfaces, twice the area moved the lowest segregation energy by 0.04 eV on average (8% of the mean size, and at most 0.11 eV), and the change in the work of separation by 0.07 eV on average (8% of the mean size, and at most 0.18 eV). Harder searches on other potentials found a form over 0.05 eV lower, in the bulk or at the interface, in none of 20 random cases, and on the faces in 4 of 20. None of those tests had a compound wire or SiO2. This sort missed its lab check, of the sign of a guest's effect on adhesion. With the guest in the lowest form that counted on either face, r²SCAN (in some cases r²SCAN+rVV10) had the right sign in 12 of 13 cases where it lowers a measured adhesion, and in 6 of 11 where it raises one (3 of 11 before we found values on oxides' faces unsound, and stopped counting them). With the guest kept on the wire's face those were 9 of 13 and 9 of 11. Most of the measurements are loose, and a bare face can be far more reactive than a real one."], "members": [{"member": "Al in place of Mo", "note": "The clean MoSi2 parts more easily within itself, so this isn't where the joint would break, and its own atoms may also gain by staying on the other face.", "r²SCAN": -1.34, "PBEsol": -1.38, "RPBE": -1.24}, {"member": "Si in place of Mo", "note": "The clean MoSi2 parts more easily within itself, so this isn't where the joint would break, and its own atoms may also gain by staying on the other face.", "r²SCAN": -1.42, "PBEsol": -1.4, "RPBE": -1.31}, {"member": "S in place of Mo", "note": "The clean MoSi2 parts more easily within itself, so this isn't where the joint would break, and its own atoms may also gain by staying on the other face.", "r²SCAN": -3.54, "PBEsol": -3.16, "RPBE": -3.39}, {"member": "Cl in place of Mo", "note": "A form at the interface that relaxed about 2.1 eV lower isn't counted, since in it the materials mixed. The clean MoSi2 parts more easily within itself, so this isn't where the joint would break, and its own atoms may also gain by staying on the other face.", "r²SCAN": -3.98, "PBEsol": -3.56, "RPBE": -3.88}, {"member": "Ti in place of Mo", "note": "The clean MoSi2 parts more easily within itself, so this isn't where the joint would break, and its own atoms may also gain by staying on the other face.", "r²SCAN": -0.51, "PBEsol": -0.49, "RPBE": -0.49}, {"member": "Cu in place of Mo", "note": "The clean MoSi2 parts more easily within itself, so this isn't where the joint would break, and its own atoms may also gain by staying on the other face.", "r²SCAN": -1.37, "PBEsol": -1.39, "RPBE": -1.27}], "agreement": {"margin": 0.05, "all methods": {"on_each_member's_sign": {"agree": 6, "disagree": 0}, "on_each_pair's_order": {"agree": 12, "disagree": 0, "too_close_to_tell": 3}}, "PBEsol against r²SCAN": {"on_each_member's_sign": {"agree": 6, "disagree": 0}, "on_each_pair's_order": {"agree": 12, "disagree": 0, "too_close_to_tell": 3}, "mean_difference": 0.13, "mean_absolute_difference_as_percent_of_the_mean_size": 7.4, "mean_absolute_difference_in_changes_between_members_as_percent_of_their_mean_size": 14.6}, "RPBE against r²SCAN": {"on_each_member's_sign": {"agree": 6, "disagree": 0}, "on_each_pair's_order": {"agree": 13, "disagree": 0, "too_close_to_tell": 2}, "mean_difference": 0.0967, "mean_absolute_difference_as_percent_of_the_mean_size": 4.8, "mean_absolute_difference_in_changes_between_members_as_percent_of_their_mean_size": 2.8}}}, {"quantity": "change in the ideal work of separation, in eV for each guest, when the interface is parted into two free faces, with the guest on the face of the other material", "methods_and_checks": ["r²SCAN relaxations, from a learned potential's search, with the other methods as single points on those structures, scaled to their own lattices. They're at 0 K, with one guest in a small periodic cell. A guest is kept to its named sort of site, in the bulk too, though it may prefer another. In our tests on 6 cases at interfaces, twice the area moved the lowest segregation energy by 0.04 eV on average (8% of the mean size, and at most 0.11 eV), and the change in the work of separation by 0.07 eV on average (8% of the mean size, and at most 0.18 eV). Harder searches on other potentials found a form over 0.05 eV lower, in the bulk or at the interface, in none of 20 random cases, and on the faces in 4 of 20. None of those tests had a compound wire or SiO2. This sort missed its lab check, of the sign of a guest's effect on adhesion. With the guest in the lowest form that counted on either face, r²SCAN (in some cases r²SCAN+rVV10) had the right sign in 12 of 13 cases where it lowers a measured adhesion, and in 6 of 11 where it raises one (3 of 11 before we found values on oxides' faces unsound, and stopped counting them). With the guest kept on the wire's face those were 9 of 13 and 9 of 11. Most of the measurements are loose, and a bare face can be far more reactive than a real one."], "members": [{"member": "Al in place of Mo", "note": "The clean MoSi2 parts more easily within itself, so this isn't where the joint would break, and its own atoms may also gain by staying on the other face.", "r²SCAN": -0.42, "PBEsol": -0.3, "RPBE": -0.35}, {"member": "Si in place of Mo", "note": "The clean MoSi2 parts more easily within itself, so this isn't where the joint would break, and its own atoms may also gain by staying on the other face.", "r²SCAN": -1.85, "PBEsol": -1.43, "RPBE": -1.6}, {"member": "S in place of Mo", "note": "The clean MoSi2 parts more easily within itself, so this isn't where the joint would break, and its own atoms may also gain by staying on the other face.", "r²SCAN": -4.91, "PBEsol": -4.39, "RPBE": -4.56}, {"member": "Cl in place of Mo", "note": "A form at the interface that relaxed about 2.1 eV lower isn't counted, since in it the materials mixed. The clean MoSi2 parts more easily within itself, so this isn't where the joint would break, and its own atoms may also gain by staying on the other face.", "r²SCAN": -5.53, "PBEsol": -4.92, "RPBE": -5.12}, {"member": "Ti in place of Mo", "note": "The clean MoSi2 parts more easily within itself, so this isn't where the joint would break, and its own atoms may also gain by staying on the other face.", "r²SCAN": 1.89, "PBEsol": 2.2, "RPBE": 1.88}, {"member": "Cu in place of Mo", "note": "The clean MoSi2 parts more easily within itself, so this isn't where the joint would break, and its own atoms may also gain by staying on the other face.", "r²SCAN": -0.16, "PBEsol": -0.05, "RPBE": -0.36}], "agreement": {"margin": 0.05, "all methods": {"on_each_member's_sign": {"agree": 5, "disagree": 0, "too_close_to_tell": 1}, "on_each_pair's_order": {"agree": 14, "disagree": 0, "too_close_to_tell": 1}}, "PBEsol against r²SCAN": {"on_each_member's_sign": {"agree": 5, "disagree": 0, "too_close_to_tell": 1}, "on_each_pair's_order": {"agree": 15, "disagree": 0}, "mean_difference": 0.348, "mean_absolute_difference_as_percent_of_the_mean_size": 14.2, "mean_absolute_difference_in_changes_between_members_as_percent_of_their_mean_size": 7.2}, "RPBE against r²SCAN": {"on_each_member's_sign": {"agree": 6, "disagree": 0}, "on_each_pair's_order": {"agree": 14, "disagree": 0, "too_close_to_tell": 1}, "mean_difference": 0.145, "mean_absolute_difference_as_percent_of_the_mean_size": 8.7, "mean_absolute_difference_in_changes_between_members_as_percent_of_their_mean_size": 8.2}}}]}